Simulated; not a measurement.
{"formula": "In2MoSbO8", "space_group": "Cmmm", "property": "quasiparticle band gap", "method": {"name": "G₀W₀ from r²SCAN, without phonons or spin–orbit coupling, but for the values that name the coupling", "program": "VASP 6.6.1", "known_error": "We have no test on such magnets, and in our tests on 16 magnetic insulators of 3d metals, G₀W₀ from r²SCAN missed the measured gap, mostly an optical one, by 0.35 eV on average and by 1.1 at worst, and was usually too narrow."}, "notes": ["The d orbitals of Mo are filled as in the ground state, but neither r²SCAN nor G₀W₀ has a U.", "Whether the gap is direct is judged in the zone of the magnetic cell, which is twice as large as the crystal's primitive cell and folds its bands.", "VASP gives the quasiparticle levels, in the ground state's magnetic order, and our own scripts extrapolate them in k-points and basis and interpolate them between k-points.", "The remaining notes are on the crystal's structure and ground state.", "The gap in r²SCAN+U may be too narrow, but a U on Mo or W can also open a gap in a crystal that is really a metal.", "r²SCAN+U can choose the wrong magnetic order, or give one to a crystal that really has none.", "A U can give moments to a compound with one d electron that really has none, as it does the metal SrVO₃, and VO₂, whose ions really pair."], "structure": {"cell": {"a": 6.654, "b": 6.857, "c": 6.404}, "sites": [["In", "4k", 0, 0, 0.2505], ["Mo", "2b", 0.5, 0, 0], ["Sb", "2c", 0.5, 0, 0.5], ["O", "4g", 0.2155, 0, 0], ["O", "4h", 0.2077, 0, 0.5], ["O", "8n", 0, 0.3176, 0.2501]], "relaxed_in": "r²SCAN+U (U = 2.7 eV on Mo)", "starting_structure": "a calculated one from the Alexandria database"}, "values": {"band_gap_eV": 2.48, "gap_type": "indirect, but nearly direct", "least_direct_gap_eV": 2.63, "numerical_error_eV": 0.17, "band_gap_with_spin_orbit_eV": 2.47, "band_gap_in_r²SCAN_eV": 1.45, "quasiparticle_weight_at_valence_top": 0.75, "quasiparticle_weight_at_conduction_bottom": 0.75}, "ground_state": {"method": "r²SCAN+U", "program": "our DFT code", "energy_above_hull_meV_per_atom": 6, "band_gap_eV": 2.41, "band_gap_with_spin_orbit_eV": 2.41, "magnetic_order": "antiferromagnetic"}, "notes_on_the_results": {"notes": ["By their charge within the atoms' spheres, at the nearest k-points that were calculated, the states at the top are 55% Mo d and 22% O p, and those at the bottom 58% Mo d and 18% O p. In these runs r²SCAN's own gap is 1.45 eV. The electrons' permittivity ε∞, in the RPA on r²SCAN's orbitals, is 4.8 on the finest mesh. The quasiparticles' weights Z are 0.75 at the top and 0.75 at the bottom.", "Convergence: meshes of 8 and 12 k-points, with the screening and the empty bands cut off at 100 eV, put the two edge states 2.46 eV apart. Extrapolating the mesh changes that by +0.01 eV, and extrapolating the basis by +0.01 eV. These steps are numerical, and only their sum is G₀W₀'s gap. The basis's effect was found on a coarse mesh, in the chemical cell with parallel spins, with cutoffs of up to 370 eV, and carried to these states by a fit on their orbitals. The gap's numerical error is about ±0.17 eV, mostly from the basis.", "With spin–orbit coupling and the spins along c, the gap is 2.47 eV. The shifts are those of like states in self-consistent r²SCAN+U, at the edges' k-points and others near them in energy. That run has a U of 4 eV, starts from the collinear filling of the d orbitals, and tries no other."]}, "run_times": {"this_property": ["Our DFT code, r²SCAN+U single point with band energies (24 atoms, 128 k-points, bands at 3 k-points, spin-polarised): 15 s on 16 vCPUs (AMD EPYC)."]}}